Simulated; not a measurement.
{"formula": "GaF3", "space_group": "Cmcm", "property": "large polarons", "method": {"name": "r²SCAN, by Fröhlich's model and Feynman's solution of it, from the band masses, the Born charges and the vibrations at Γ", "program": "dft", "known_error": "In our tests on six simple semiconductors and halides, the electrons' coupling lay within 20% of the value that follows from measurements in five (listed by Devreese, arXiv:cond-mat/0004497) and was half of it in CuCl (whose measured phonon we took from memory), and holes, edges of d or f bands and compounds of Pb, Bi or Po weren't tested."}, "notes": ["Masses are in electron masses, at the polar phonons' energy from each band edge, and α is the Fröhlich coupling. The model leaves out short-range forces, which can trap a carrier whatever its α.", "The remaining notes are on the crystal's structure and ground state.", "The gap of a halide in r²SCAN is typically 25 to 35% too narrow, by our tests."], "caution": "Some of these results are doubtful; see the notes after them.", "values": {"electron_frohlich_coupling": 3.46, "electron_polaron_binding_meV": 202, "electron_polaron_mass_m_e": 1.1, "hole_frohlich_coupling": 14.6, "hole_polaron_binding_meV": null, "hole_polaron_mass_m_e": null, "mean_longitudinal_polar_phonon_meV": 56}, "structure": {"cell": {"a": 7.204, "b": 12.325, "c": 7.284}, "sites": [["Ga", "4a", 0, 0, 0], ["Ga", "8d", 0.25, 0.25, 0], ["F", "4c", 0, 0.0413, 0.25], ["F", "8f", 0, 0.2841, 0.0512], ["F", "8g", 0.2098, 0.7163, 0.25], ["F", "16h", 0.1862, 0.104, 0.5468]], "relaxed_in": "r²SCAN", "starting_structure": "a calculated one from the Materials Cloud three-dimensional crystals database, as copied in the data set Massive Atomic Diversity"}, "ground_state": {"method": "r²SCAN", "program": "dft", "energy_above_hull_meV_per_atom": 10, "magnetic_order": "none"}, "notes_on_the_results": {"notes": ["ε∞ is 2.03 and ε₀ is 5.22, and 1/ε∞ − 1/ε₀, as a mean over directions, is 0.302. The longitudinal polar modes that screen most lie between 35 and 82 meV.", "Electrons, at Γ: the conductivity mass is 0.52, and α uses ⟨√m⟩² = 0.52. Summed over the polar modes, α is 3.46, and with a mean phonon of 56 meV the length √(ħ/2mω) is 11.5 Å. The polaron is bound by 202 meV, and its mass is 1.1.", "Holes, at Γ: the conductivity mass is 8.4, and α uses ⟨√m⟩² = 9.1. Summed over the polar modes, α is 14.57, and with a mean phonon of 56 meV the length √(ħ/2mω) is 2.7 Å. The polaron is bound by 1410 meV, and its mass is 8700. By direction and band, the masses run from about 5.2 to 17 or more, so one mass stands for them only roughly. The polaron's binding and mass count as no value, since so strongly coupled a carrier may well trap itself and hop, which a large polaron's model doesn't describe.", "The remaining notes are on the crystal's structure and ground state.", "The crystal lies 10 meV per atom above another structure of this formula, a measured one (COD 8100893) in space group R-3c."]}, "run_times": {"this_property": ["r²SCAN DFPT Γ-point phonons, permittivity and Born charges with their ground state (24 atoms, 36 k-points, further k-points of its own for the field's response): 57 s on 16 vCPUs (AMD EPYC).", "r²SCAN single point with band energies (24 atoms, 36 k-points, bands at 56 k-points): 9 s on 16 vCPUs (AMD EPYC).", "Together these used 18 vCPU-minutes."]}}